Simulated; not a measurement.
{"formula": "WN", "space_group": "P-6m2", "property": "phonon-limited electrical resistivity", "method": {"name": "An attempt at harmonic phonons and their coupling to the electrons by linear response in r²SCAN, without spin–orbit coupling", "program": "dft", "known_error": "In our tests, several metals that have been made had an imaginary phonon in PBEsol, and of the 48 that didn't, three had one in r²SCAN."}, "notes": ["The remaining notes are on the crystal's structure and ground state.", "A real form can lie above another if it is made at high pressure or temperature. DFT can also misrank two forms, as r²SCAN puts rutile above anatase, and hcp Co above bcc."], "values": {"resistivity_300K_microohm_cm": null}, "structure": {"cell": {"a": 2.852, "c": 2.891}, "sites": [["W", "1a", 0, 0, 0], ["N", "1d", "1/3", "2/3", 0.5]], "relaxed_in": "r²SCAN", "starting_structure": "a calculated one from the Materials Project"}, "ground_state": {"method": "r²SCAN", "program": "dft", "energy_above_hull_meV_per_atom": 326, "magnetic_order": "none"}, "notes_on_the_results": {"notes": ["No value is given. Its phonons are real at the calculated wavevectors but come out imaginary between them, as they do in a crystal that is nearly unstable, or on a mesh that is too coarse. One such is 15.4i meV, at q = (0.32, 0.32, 0) in the reciprocal axes of the cell that is given, which may be a real instability or the interpolation's fault. Spin–orbit coupling is left out, which may matter with W.", "The remaining notes are on the crystal's structure and ground state.", "The crystal lies 326 meV per atom above another structure of this formula, one from OQMD in space group Pm-3m."]}, "run_times": {"this_property": ["r²SCAN single point (2 atoms, 8×8×8 k-mesh): 1 s on 4 vCPUs (AMD EPYC).", "r²SCAN relaxation, 2 runs (2 atoms, 5 steps): 8 s (5,508 k-points) and 16 s (23×23×23 k-mesh) on 4 vCPUs (AMD EPYC).", "r²SCAN DFPT electron–phonon coupling with its ground state, Boltzmann resistivity and Eliashberg equations, stopped early after an imaginary phonon, 2 runs (2 atoms): 15 min (15×15×15 k-mesh, 5×5×5 q-mesh) and 19 min (2,700 k-points, 100-point q-mesh) on 16 vCPUs (AMD EPYC).", "Together these used 9.1 vCPU-hours."]}}